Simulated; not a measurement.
{"formula": "MgPd3", "space_group": "P6_3/mmc", "property": "optical response and colour of a metal", "method": {"name": "r²SCAN", "program": "dft", "known_error": "In our tests on 21 metals, its reflectance near 633 nm missed the measured one by 4 percentage points in the median, but by 19 to 28 in copper, TiN and AuAl₂, and in an earlier test by 38 in VN."}, "notes": ["The spectrum is that of independent particles, without local fields or spin–orbit coupling. The free electrons' damping isn't calculated, but taken as 0.1 eV. The transitions between bands are smeared by 0.1 eV, and their lifetimes, which would smooth peaks and dips, are left out.", "A reflectance is a flat surface's at normal incidence, and the colour is that of its mirror reflection in daylight. They and ε are means over polarisations. The film is free-standing and has that mean ε, and the sunlight is AM1.5G. The sphere is far smaller than the wavelength, and a value for a range is a mean over photon energy.", "These are the figures of the magnetic order that is given, and can change much with that order. The plasma energy and colour can be far off if the moments are false.", "The lowest plasmon is taken as the first energy at which ε₁ rises through zero with an ε₂ under 2, or under 5 if that zero is sharp. The strongest peak of energy loss can lie far higher."], "caution": "The crystal's structure or ground state is in some doubt; see the notes after the results.", "values": {"unscreened_plasma_energy_of_free_electrons_eV": 4.72, "least_unscreened_plasma_energy_over_polarisations_eV": 4.09, "polarisation_of_plasmon_and_onset": "across c", "lowest_plasmon_eV": 7.22, "interband_onset_eV": null, "reflectance_percent": {"450 nm": 57, "550 nm": 58, "633 nm": 58, "650 nm": 58}, "permittivity_at_633_nm": {"ε1": -5.0, "ε2": 19}, "interband_ε2": {"0.5 eV": 62, "0.75 eV": 41, "1 eV": 34, "1.25 eV": 26, "1.5 eV": 20, "2 eV": 18, "3 eV": 10, "5 eV": 5.0}, "plasmonic_quality_−ε1/ε2_at_633_nm": 0.26, "colour_CIELAB": {"L*": 81, "a*": 0, "b*": 2, "C*": 2}, "sunlight_absorbed_by_an_opaque_piece_percent": 35, "daylight_through_a_10_nm_film_percent": 25, "width_of_hyperbolic_range_eV": 0.0, "absorption_of_a_small_sphere_in_water_um2_per_um3": {"400 to 700 nm": 19, "700 to 1350 nm": 5.6}, "mean_interband_ε2_from_800_to_2500_nm": 34}, "structure": {"cell": {"a": 5.587, "c": 4.514}, "sites": [["Mg", "2c", "1/3", "2/3", 0.25], ["Pd", "6h", 0.8333, 0.6666, 0.25]], "relaxed_in": "r²SCAN", "starting_structure": "a calculated one from the Alexandria database"}, "ground_state": {"method": "r²SCAN", "program": "dft", "energy_above_hull_meV_per_atom": 21, "magnetic_order": "ferromagnetic", "kind_of_order_is_decided_in_this_method": false}, "notes_on_the_results": {"notes": ["The free electrons' plasma energy is 4.72 eV (5.0 across c and 4.1 along c). The plasmon is given for light polarised across c, where the crystal conducts best. With the transitions between bands, the lowest plasmon lies at 7.22 eV, where that polarisation's ε₁ rises through zero and ε₂, with the free electrons' part, is 2.0. By axis, the lowest plasmons are: 7.22 eV across c and 6.89 eV along c.", "For light polarised across c, the ε₂ of the transitions between bands is already over 1 at 0.3 eV, the lowest energy that is looked at, so no onset is given. A clear window, in which it stays under 1 just above the plasmon, is looked for only where the plasmon lies under 5 eV.", "The absorption of a small sphere of it in water has no strong, clear peak between 0.5 and 5 eV, but rises to 102 μm² per μm³ by 5 eV. The sphere's plasmon needs ε₁ near −3.5 and a small ε₂.", "From 6.89 eV to 7.21 eV, ε₁ is negative for one polarisation and positive for another. But to count as hyperbolic it has to be larger in size than ε₂ in both, and no such range is 0.05 eV wide. Within that stretch it comes nearest at 7.06 eV, where ε is −0.23 + 2.0i across c and 0.23 + 2.0i along c.", "The remaining notes are on the crystal's structure and ground state.", "The crystal lies 21 meV per atom above another structure of this formula, one from the Materials Project in space group I4/mmm.", "The magnetic order is undecided, since the lowest states are too close to rank with confidence. DFT often gives a metal weak moments that the real one lacks, so this one's may not be real."]}, "run_times": {"this_property": ["r²SCAN single point with independent-particle optics (8 atoms, 891 k-points, 133 bands, k·p interpolation between the k-points, spin-polarised): 3.7 min on 4 vCPUs (Intel Xeon)."]}}